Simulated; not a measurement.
{"formula": "Ti6Ga2N", "space_group": "P4/mmm", "property": "magnetic ground state among collinear orders", "method": {"name": "r²SCAN", "program": "dft", "known_error": "On metals with no moment on V to Ni or in an f shell in our tests, it told rightly whether a magnet has a net moment or is an antiferromagnet in 4 of 7, gave moments to 7 of 18 that have no magnetic order, and made weak magnets' moments several times too large. Its competing phases and elements may have used one too. Put on one zero, their energies agreed within 0.13 meV per atom in nine of ten, but about one magnetic run in fifty ended in another state."}, "notes": ["The moments are spins alone, and a site's is that within a sphere whose radius is about 0.4 of its atom's shortest bond.", "A label such as Ti1 counts that element's sites, in the structure's order.", "r²SCAN can give a metal moments that are too large, or that the real one lacks, and can choose the wrong order."], "caution": "Some of these results are doubtful; see the notes after them.", "structure": {"cell": {"a": 4.098, "c": 7.951}, "sites": [["Ti", "2e", 0, 0.5, 0.5], ["Ti", "2f", 0, 0.5, 0], ["Ti", "2g", 0, 0, 0.2622], ["Ga", "2h", 0.5, 0.5, 0.253], ["N", "1a", 0, 0, 0]], "relaxed_in": "r²SCAN", "starting_structure": "a calculated one, made by putting other elements into a structure from the Materials Project or the Crystallography Open Database and relaxing it with the learned potential PET-OMat"}, "values": {"magnetic_order": "antiferromagnetic", "kind_of_order_is_decided_in_this_method": true, "net_moment_μB_per_formula_unit": 0.0, "site_moments_μB": {"Ti1": [0.67, -0.67]}, "list_of_orders": [{"order": "the ground state's order (spins opposed in all of the Ti1–Ti1 pairs at 2.92 Å and none at 4.13 Å)", "energy_meV_per_magnetic_atom": -9.8}, {"order": "spins opposed in none of the Ti1–Ti3 pairs at 2.77 Å, none of the Ti1–Ti1 pairs at 2.92 Å, none at 4.13 Å and all of the Ti3–Ti3 pairs at 4.15 Å", "energy_meV_per_magnetic_atom": -2.1}, {"order": "parallel spins (0.5 μB on Ti)", "energy_meV_per_magnetic_atom": 0}]}, "ground_state": {"method": "r²SCAN", "program": "dft", "energy_above_hull_meV_per_atom": 54}, "notes_on_the_results": {"notes": ["By their coarse meshes of k-points, the list's energies can be several meV off.", "Spins are opposed in all of the Ti1–Ti1 pairs at 2.90 Å and in none at 4.10 Å.", "This is the lowest state found from 14 collinear starts. The list's distances and energies, per magnetic atom, are from rougher runs with fewer k-points, on the structure relaxed from parallel spins. With the two compared states relaxed and with the full k-points, this state lies 12.5 meV per magnetic atom below parallel spins. The list leaves out further states, from +10.6 up. The atoms that count as magnetic here are 1/3 of the Ti."]}}